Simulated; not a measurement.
{"formula": "C18H16", "space_group": "P2_1/c", "property": "Bader charges", "method": {"name": "r²SCAN+rVV10, with Bader's analysis of the density", "program": "our DFT code", "known_error": "In our tests on over 100 crystals, our DFT code's and VASP's mean charges of an element differed by 0.01 e in the median, and by about 0.3 e at most, in perchlorates, where our DFT code's match a calculation with all the electrons."}, "notes": ["A Bader charge is not an oxidation state: in a salt it's usually smaller, and in an alloy it also counts how the atoms share the space.", "Our own script averages the atoms' charges, and gives any maximum of the density on a bond between two like atoms of a non-metal or metalloid to those atoms."], "caution": "The crystal's structure or ground state is in some doubt; see the notes after the results.", "values": {"mean_charges_e": {"C": -0.05, "H": 0.05}, "mean_basin_volumes_Å3": {"C": 11.4, "H": 6.5}}, "structure": {"cell": {"a": 14.135, "b": 7.121, "c": 6.183, "beta": 95.5}, "sites": [["C", "4e", 0.0138, 0.0214, 0.1056], ["C", "4e", 0.104, 0.5276, 0.7138], ["C", "4e", 0.132, 0.0231, 0.4216], ["C", "4e", 0.2258, -0.0003, 0.5347], ["C", "4e", 0.2451, 0.0794, 0.7423], ["C", "4e", 0.3009, 0.5892, 0.9411], ["C", "4e", 0.3362, 0.0791, 0.8485], ["C", "4e", 0.3915, 0.5908, 0.0482], ["C", "4e", 0.4101, 0.504, 0.2499], ["H", "4e", 0.0345, 0.6018, 0.3029], ["H", "4e", 0.0815, 0.1008, 0.5097], ["H", "4e", 0.1523, 0.604, 0.6187], ["H", "4e", 0.1876, 0.1469, 0.817], ["H", "4e", 0.2888, 0.6554, 0.783], ["H", "4e", 0.3491, 0.1451, 1.0068], ["H", "4e", 0.4486, 0.6589, 0.9733], ["H", "4e", 0.4821, 0.5027, 0.3283]], "relaxed_in": "r²SCAN+rVV10", "starting_structure": "a measured one from the Crystallography Open Database"}, "ground_state": {"method": "r²SCAN+rVV10", "program": "our DFT code", "energy_above_hull_meV_per_atom": 165, "magnetic_order": "none"}, "notes_on_the_results": {"notes": ["The remaining notes are on the crystal's structure and ground state.", "In our tests on crystals of molecules, so narrow a gap in r²SCAN+rVV10 was typically 25 to 40% narrower than HSE06's, which may itself be too narrow."]}, "run_times": {"this_property": ["Our DFT code, r²SCAN+rVV10 single point with Bader charges (68 atoms, 72 k-points): 14 s on 16 vCPUs (AMD EPYC)."]}}